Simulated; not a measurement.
{"formula": "La6PtSb2", "space_group": "P-62m", "property": "plasma frequency and Fermi velocity", "method": {"name": "r²SCAN+rVV10", "program": "The DFT code and BoltzTraP2 26.3.1", "known_error": "In our tests on 28 metals, its plasma frequencies missed the measured ones by 13% in the median and were mostly too high, most of all in the magnets Fe and FeSn, at 1.7 and 2.6 times the measured."}, "notes": ["BoltzTraP2 interpolated the bands from 335 irreducible k-points. The sums over the Fermi surface are at 300 K, without spin–orbit coupling, averaged over magnetic domains. The plasma frequency is Drude's, unscreened. All electrons are taken to have one mean free path λ, which isn't calculated. Correlations that make electrons heavier are left out.", "These are the figures of the magnetic order that is given, and can change much with that order.", "The remaining notes are on the crystal's structure and ground state.", "r²SCAN+rVV10 can give a metal moments that are too large, or that the real one lacks, and can choose the wrong order."], "caution": "The crystal's structure or ground state is in some doubt; see the notes after the results.", "structure": {"cell": {"a": 8.761, "c": 4.232}, "sites": [["La", "3f", 0.4118, 0, 0], ["La", "3g", 0.7559, 0, 0.5], ["Pt", "1a", 0, 0, 0], ["Sb", "2d", "1/3", "2/3", 0.5]], "relaxed_in": "r²SCAN+rVV10", "starting_structure": "a calculated one from the Alexandria database"}, "values": {"plasma_frequency_eV": 1.62, "rms_fermi_velocity_1e5_m_per_s": 2.2, "resistivity_times_mean_free_path_1e-16_ohm_m2": 44.5, "lowest_plasma_frequency_eV": 1.43, "highest_plasma_frequency_eV": 1.95, "resistivity_times_mean_free_path_along_best_axis_1e-16_ohm_m2": 32.2, "resistivity_times_mean_free_path_along_worst_axis_1e-16_ohm_m2": 55.0, "spin_polarisation_of_current_percent": -1}, "ground_state": {"method": "r²SCAN+rVV10", "program": "dft", "energy_above_hull_meV_per_atom": 36, "magnetic_order": "ferrimagnetic"}, "notes_on_the_results": {"notes": ["The plasma frequency is 1.43 eV in the ab plane and 1.95 along c, with a root mean square of 1.62.", "The resistivity times λ is 55.0 × 10⁻¹⁶ Ω m² in the ab plane and 32.2 along c, with a harmonic mean of 44.5.", "The mean plasma frequency is 1.14 eV for the majority spin and 1.15 eV for the minority spin, which add in squares. In these sums the two spins have 0.24 and 0.40 states per eV and atom, with root-mean-square velocities of 2.54 and 1.98 × 10⁵ m/s. With one relaxation time, the current's spin polarisation is 1%, in favour of the minority spin.", "The remaining notes are on the crystal's structure and ground state.", "In its magnetic order, a distortion shifts atoms by up to 0.02 Å, which is averaged out in the structure that is given."]}, "run_times": {"this_property": ["r²SCAN+rVV10 single point with band energies, 5 runs (9 atoms, 360 k-points, spin-polarised): from 69 s (bands at 56 k-points) to 2.8 min (bands at 320 k-points) on 16 vCPUs (AMD EPYC), summing to 9.8 min.", "BoltzTraP2, band interpolation and Boltzmann transport, 3 runs (9 atoms, 14 bands): from 4 s (56 irreducible k-points) to 5 s (335 irreducible k-points) on 4 vCPUs (Intel Xeon), summing to 13 s.", "Together these used 2.6 vCPU-hours."]}}